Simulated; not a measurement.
{"material": "amorphous Nb₀.₈Y₀.₂O₂.₃ on Si", "family": "amorphous insulators on silicon, germanium and other cubic channels", "design": {"channel": "Si", "host": "Nb", "guest": "Y", "share": 0.2, "nitrogen": 0}, "what": "one periodic stack of amorphous Nb₀.₈Y₀.₂O₂.₃ and Si(001), with two interfaces", "formula": "Nb27Y7O94Si88", "method": "A stack is periodic, with two abrupt interfaces on Si(001), and has no native oxide, interlayer, hydrogen or fixed charge. The insulator has just enough extra anions to take the electrons of the faces' cut bonds. The insulator was melted and quenched between the faces by the learned potential PET-MAD, with every mass set to 25 u, under restraints that keep the channel whole, its back bonds free of anions, the anions apart and the film unpolarised. Then r²SCAN relaxed it for up to about eight steps at one k-point, with the channel's inner planes held, and lined up the two sides by the potentials at their atoms. The insulator's edges are medians over 6 cells of the glass alone, which PET-MAD quenched and r²SCAN relaxed. They are from PBE0 with 1/ε∞ of exact exchange, in one snapshot of PET-MAD's zero-point and 300 K vibrations. The channel's edges are HSE06's at r²SCAN's lattice, with the valence edge raised as spin–orbit coupling raises r²SCAN's. The code is our DFT code, but for the channel's lattice and spin–orbit shift and the glass's ε∞, which are VASP's.", "check_against_measurements": {"summary": "This method failed its check, against internal photoemission from one group on 12 channels and photoemission from seven groups on silicon. Between channels, a change in the insulator's conduction edge over the channel's valence edge was 0.68 eV off (root mean square), where 0.5 was allowed and predicting no change gives 0.70. A change of insulator was 0.69 eV off for electrons, against 0.64, and 0.87 for holes, against 0.92. Without silica, both were about twice as far off as predicting no change. Against internal photoemission, the conduction edges of insulators other than silica lay 0.5 eV too low on silicon, on average, and 0.5 eV too high on germanium. Barriers for holes were 0.7 eV too high on average, and Al₂O₃'s and HfO₂'s on silicon 0.9 to 2.3 eV too high. Nine of the alloy channels weren't compared, SiGe among them. The channel's gap, which the barrier for electrons subtracts, is unchecked, as are the density, the permittivity and the bonds.", "properties": {}}, "caveats": ["The potential feels no long-range field, and it sets where the ions near the interface end up, and so the interface's dipole. Melting eight pairs again in r²SCAN moved their mean barriers by up to 0.7 eV, and the standard errors leave that out.", "A stack has a gap if r²SCAN gives it over 0.3 eV at its one k-point. The others are averaged in, and the mean is unsound if they are the majority.", "By our own rule, a cell is partly crystallised if its cations' strongest Bragg peak is over half a perfect crystal's. Glassy ones have 0.15 to 0.4 of it, and some lie between.", "The hybrid's gaps of these glasses can miss those of real films by about 2 eV either way. Silica's is 9.9 eV against a measured 8.9 (Afanas'ev and Stesmans, 2000)."], "this_stack": {"electron_barrier_ev": 0.211, "hole_barrier_ev": 3.974, "r2scan_gap_at_one_k_point_ev": 0.414}, "mean_of_all_stacks": {"electron_barrier_ev": null, "hole_barrier_ev": null, "percent_with_a_gap": 30.0}, "partly_crystallised": false, "strongest_bragg_peak_of_the_cations": 0.288, "mean_atom_of_the_channel_faces": {"bonds_to_insulator_anions": 2.062, "bonds_to_insulator_cations": 0.0, "bonds_along_the_face": 0.0, "share_with_under_four_bonds": 0.0}, "largest_force_left_ev_angstrom": 0.107, "quench_ps": 14.4, "structure_from_learned_potential": {"lattice_angstrom": [[10.88, 0.0, 0.0], [0.0, 10.88, 0.0], [0.0, 0.0, 33.009]], "sites_fractional": [["Si", 0.0187, 0.03, 0.4091], ["Si", 0.221, 0.2346, 0.4079], ["Si", 0.9721, 0.4914, 0.4145], ["Si", 0.2689, 0.7665, 0.415], ["Si", 0.466, 0.9808, 0.4113], ["Si", 0.7724, 0.2792, 0.4136], ["Si", 0.5238, 0.5229, 0.4143], ["Si", 0.728, 0.7323, 0.4136], ["Si", 0.1148, 0.3831, 0.3711], ["Si", 0.3676, 0.1255, 0.3696], ["Si", 0.1244, 0.874, 0.373], ["Si", 0.3764, 0.6258, 0.3729], ["Si", 0.6255, 0.3788, 0.3723], ["Si", 0.8731, 0.1343, 0.3703], ["Si", 0.6209, 0.8775, 0.3731], ["Si", 0.8685, 0.6276, 0.3709], ["Si", 0.9991, 0.254, 0.3287], ["Si", 0.2469, 0.9964, 0.3292], ["Si", 0.9993, 0.7503, 0.331], ["Si", 0.2502, 0.5015, 0.3311], ["Si", 0.5005, 0.2508, 0.3309], ["Si", 0.7485, 0.0011, 0.3312], ["Si", 0.4998, 0.7506, 0.3304], ["Si", 0.749, 0.5, 0.3293], ["Si", 0.125, 0.125, 0.2884], ["Si", 0.375, 0.375, 0.2884], ["Si", 0.125, 0.625, 0.2884], ["Si", 0.375, 0.875, 0.2884], ["Si", 0.625, 0.125, 0.2884], ["Si", 0.875, 0.375, 0.2884], ["Si", 0.625, 0.625, 0.2884], ["Si", 0.875, 0.875, 0.2884], ["Si", 0.0, 0.0, 0.2472], ["Si", 0.25, 0.25, 0.2472], ["Si", 0.0, 0.5, 0.2472], ["Si", 0.25, 0.75, 0.2472], ["Si", 0.5, 0.0, 0.2472], ["Si", 0.75, 0.25, 0.2472], ["Si", 0.5, 0.5, 0.2472], ["Si", 0.75, 0.75, 0.2472], ["Si", 0.125, 0.375, 0.206], ["Si", 0.375, 0.125, 0.206], ["Si", 0.125, 0.875, 0.206], ["Si", 0.375, 0.625, 0.206], ["Si", 0.625, 0.375, 0.206], ["Si", 0.875, 0.125, 0.206], ["Si", 0.625, 0.875, 0.206], ["Si", 0.875, 0.625, 0.206], ["Si", 0.0, 0.25, 0.1648], ["Si", 0.25, 0.0, 0.1648], ["Si", 0.0, 0.75, 0.1648], ["Si", 0.25, 0.5, 0.1648], ["Si", 0.5, 0.25, 0.1648], ["Si", 0.75, 0.0, 0.1648], ["Si", 0.5, 0.75, 0.1648], ["Si", 0.75, 0.5, 0.1648], ["Si", 0.125, 0.125, 0.1236], ["Si", 0.375, 0.375, 0.1236], ["Si", 0.125, 0.625, 0.1236], ["Si", 0.375, 0.875, 0.1236], ["Si", 0.625, 0.125, 0.1236], ["Si", 0.875, 0.375, 0.1236], ["Si", 0.625, 0.625, 0.1236], ["Si", 0.875, 0.875, 0.1236], ["Si", 0.0073, 0.9949, 0.0798], ["Si", 0.2494, 0.2461, 0.0827], ["Si", 0.9974, 0.5055, 0.0819], ["Si", 0.2514, 0.7473, 0.0808], ["Si", 0.5004, 0.0004, 0.0825], ["Si", 0.7533, 0.2486, 0.085], ["Si", 0.5034, 0.4982, 0.0807], ["Si", 0.7542, 0.7453, 0.082], ["Si", 0.1301, 0.3809, 0.0441], ["Si", 0.3673, 0.1169, 0.0405], ["Si", 0.1284, 0.8622, 0.0356], ["Si", 0.3783, 0.6261, 0.0383], ["Si", 0.6262, 0.3588, 0.0422], ["Si", 0.883, 0.1348, 0.0437], ["Si", 0.6403, 0.8831, 0.0435], ["Si", 0.8657, 0.6169, 0.0373], ["Si", 0.9858, 0.2823, 0.0032], ["Si", 0.2811, 0.966, 0.9949], ["Si", 0.9891, 0.7418, 0.9951], ["Si", 0.2849, 0.4595, 0.0009], ["Si", 0.4999, 0.2324, 0.0001], ["Si", 0.7337, 0.043, 0.0038], ["Si", 0.5022, 0.7736, 0.0042], ["Si", 0.756, 0.4607, 0.9964], ["O", 0.5878, 0.0616, 0.7874], ["O", 0.8099, 0.7775, 0.5386], ["O", 0.3703, 0.6694, 0.614], ["O", 0.2244, 0.7041, 0.4571], ["Nb", 0.8836, 0.8873, 0.4927], ["O", 0.5717, 0.3378, 0.8766], ["O", 0.1798, 0.4541, 0.5923], ["O", 0.1389, 0.1571, 0.8926], ["Nb", 0.1776, 0.9894, 0.8877], ["O", 0.5096, 0.0468, 0.4536], ["O", 0.0746, 0.2455, 0.965], ["O", 0.5245, 0.1501, 0.6277], ["O", 0.8553, 0.066, 0.8814], ["O", 0.4093, 0.5163, 0.5343], ["Nb", 0.874, 0.1564, 0.8347], ["O", 0.2324, 0.8358, 0.6455], ["O", 0.6647, 0.6353, 0.8657], ["Nb", 0.2684, 0.8181, 0.5871], ["Nb", 0.1139, 0.6381, 0.4989], ["Nb", 0.6293, 0.7447, 0.912], ["Y", 0.3906, 0.1658, 0.5768], ["O", 0.8694, 0.6904, 0.7668], ["Nb", 0.3502, 0.6965, 0.8708], ["O", 0.9433, 0.9802, 0.4477], ["Y", 0.0636, 0.2975, 0.7632], ["O", 0.7319, 0.0935, 0.685], ["O", 0.3502, 0.994, 0.8746], ["O", 0.5553, 0.0807, 0.8629], ["O", 0.7394, 0.2591, 0.8201], ["O", 0.9081, 0.2409, 0.7253], ["O", 0.1901, 0.4774, 0.5018], ["O", 0.9237, 0.741, 0.6148], ["O", 0.7983, 0.5559, 0.6865], ["Nb", 0.6154, 0.2279, 0.6641], ["O", 0.0455, 0.4221, 0.8993], ["Y", 0.0579, 0.6327, 0.8963], ["O", 0.0044, 0.2536, 0.8249], ["O", 0.9601, 0.0178, 0.5273], ["O", 0.9206, 0.5862, 0.8463], ["Nb", 0.8572, 0.9251, 0.9254], ["O", 0.4156, 0.3832, 0.9979], ["O", 0.5607, 0.1606, 0.5361], ["Nb", 0.8632, 0.6571, 0.5723], ["O", 0.8772, 0.3738, 0.9863], ["O", 0.2617, 0.0145, 0.9487], ["Nb", 0.9327, 0.6071, 0.7201], ["O", 0.2629, 0.8786, 0.7324], ["O", 0.0429, 0.8707, 0.7674], ["O", 0.1826, 0.1642, 0.5857], ["O", 0.757, 0.9103, 0.7355], ["O", 0.0454, 0.2579, 0.655], ["O", 0.8104, 0.0553, 0.9609], ["O", 0.7873, 0.2804, 0.6435], ["O", 0.3493, 0.2701, 0.5223], ["Y", 0.0326, 0.8732, 0.6495], ["O", 0.7916, 0.7873, 0.4538], ["Nb", 0.3453, 0.5131, 0.5857], ["O", 0.5465, 0.187, 0.715], ["O", 0.66, 0.9172, 0.9237], ["O", 0.1236, 0.1294, 0.4239], ["Nb", 0.035, 0.0746, 0.5742], ["Nb", 0.7851, 0.6561, 0.826], ["O", 0.5842, 0.7169, 0.967], ["O", 0.4462, 0.6605, 0.7352], ["O", 0.2828, 0.3079, 0.4447], ["O", 0.9798, 0.0093, 0.6967], ["Nb", 0.5733, 0.2338, 0.835], ["O", 0.4108, 0.3729, 0.6039], ["O", 0.6255, 0.6284, 0.4263], ["O", 0.7244, 0.5564, 0.5951], ["Nb", 0.3409, 0.4027, 0.4907], ["O", 0.6007, 0.1054, 0.9931], ["Nb", 0.7597, 0.4604, 0.6409], ["O", 0.9413, 0.0475, 0.6205], ["Nb", 0.3226, 0.4193, 0.8322], ["Nb", 0.9112, 0.1514, 0.679], ["O", 0.9857, 0.5871, 0.5407], ["Nb", 0.0506, 0.3441, 0.606], ["Y", 0.4945, 0.4252, 0.9317], ["O", 0.2212, 0.7008, 0.5459], ["O", 0.4746, 0.4605, 0.4556], ["O", 0.6615, 0.589, 0.7867], ["O", 0.6719, 0.4806, 0.9567], ["O", 0.8792, 0.0497, 0.7914], ["O", 0.3706, 0.7789, 0.8181], ["O", 0.369, 0.875, 0.4257], ["O", 0.0257, 0.4792, 0.735], ["O", 0.474, 0.225, 0.9493], ["O", 0.024, 0.9084, 0.9078], ["Nb", 0.4778, 0.9467, 0.8268], ["O", 0.1139, 0.9109, 0.5843], ["O", 0.368, 0.9432, 0.5737], ["Y", 0.4801, 0.0314, 0.9273], ["O", 0.142, 0.9717, 0.833], ["O", 0.4388, 0.3015, 0.8075], ["O", 0.503, 0.8262, 0.8785], ["O", 0.3576, 0.0122, 0.7953], ["O", 0.4566, 0.6176, 0.9086], ["O", 0.0487, 0.6606, 0.9596], ["O", 0.1565, 0.1223, 0.7538], ["Nb", 0.8771, 0.8806, 0.7747], ["O", 0.2068, 0.4038, 0.7951], ["O", 0.8745, 0.3819, 0.4271], ["O", 0.2256, 0.7824, 0.8955], ["O", 0.7274, 0.9856, 0.5028], ["O", 0.4344, 0.5549, 0.8237], ["O", 0.0243, 0.792, 0.4973], ["O", 0.8222, 0.828, 0.827], ["O", 0.3066, 0.3401, 0.8832], ["O", 0.58, 0.8278, 0.796], ["O", 0.9693, 0.2517, 0.5682], ["Nb", 0.6184, 0.0275, 0.7309], ["O", 0.2432, 0.4465, 0.9529], ["Y", 0.3729, 0.7898, 0.6892], ["Nb", 0.628, 0.1108, 0.4897], ["Nb", 0.1939, 0.972, 0.7729], ["O", 0.0164, 0.5649, 0.4543], ["O", 0.9012, 0.852, 0.9777], ["O", 0.5122, 0.9257, 0.7067], ["O", 0.2325, 0.5672, 0.8621], ["Nb", 0.1546, 0.3182, 0.9189], ["O", 0.4092, 0.8799, 0.9833], ["Nb", 0.5079, 0.6709, 0.7858], ["O", 0.7139, 0.2261, 0.4561], ["O", 0.8111, 0.7561, 0.9102], ["O", 0.0242, 0.7173, 0.694], ["O", 0.934, 0.4652, 0.6197], ["O", 0.6025, 0.4059, 0.6595]]}, "structure_after_r2scan": {"lattice_angstrom": [[10.88, 0.0, 0.0], [0.0, 10.88, 0.0], [0.0, 0.0, 33.009]], "sites_fractional": [["Si", 0.0208, 0.029, 0.4082], ["Si", 0.2221, 0.2311, 0.4071], ["Si", 0.9741, 0.4886, 0.4126], ["Si", 0.2726, 0.7686, 0.4125], ["Si", 0.4673, 0.9815, 0.4101], ["Si", 0.7746, 0.2793, 0.4128], ["Si", 0.5253, 0.5216, 0.4123], ["Si", 0.7275, 0.7287, 0.4116], ["Si", 0.1176, 0.3813, 0.3709], ["Si", 0.369, 0.1254, 0.3688], ["Si", 0.1245, 0.8733, 0.3724], ["Si", 0.3775, 0.6251, 0.3721], ["Si", 0.6268, 0.3768, 0.3717], ["Si", 0.874, 0.1332, 0.3704], ["Si", 0.6224, 0.878, 0.3729], ["Si", 0.87, 0.6262, 0.3702], ["Si", 0.9995, 0.2538, 0.3285], ["Si", 0.2471, 0.9964, 0.3287], ["Si", 0.9996, 0.75, 0.3302], ["Si", 0.2505, 0.5012, 0.3305], ["Si", 0.5011, 0.2506, 0.3302], ["Si", 0.7494, 0.0013, 0.3308], ["Si", 0.5008, 0.7511, 0.3299], ["Si", 0.7492, 0.499, 0.3287], ["Si", 0.125, 0.125, 0.2884], ["Si", 0.375, 0.375, 0.2884], ["Si", 0.125, 0.625, 0.2884], ["Si", 0.375, 0.875, 0.2884], ["Si", 0.625, 0.125, 0.2884], ["Si", 0.875, 0.375, 0.2884], ["Si", 0.625, 0.625, 0.2884], ["Si", 0.875, 0.875, 0.2884], ["Si", 0.0, 0.0, 0.2472], ["Si", 0.25, 0.25, 0.2472], ["Si", 0.0, 0.5, 0.2472], ["Si", 0.25, 0.75, 0.2472], ["Si", 0.5, 0.0, 0.2472], ["Si", 0.75, 0.25, 0.2472], ["Si", 0.5, 0.5, 0.2472], ["Si", 0.75, 0.75, 0.2472], ["Si", 0.125, 0.375, 0.206], ["Si", 0.375, 0.125, 0.206], ["Si", 0.125, 0.875, 0.206], ["Si", 0.375, 0.625, 0.206], ["Si", 0.625, 0.375, 0.206], ["Si", 0.875, 0.125, 0.206], ["Si", 0.625, 0.875, 0.206], ["Si", 0.875, 0.625, 0.206], ["Si", 0.0, 0.25, 0.1648], ["Si", 0.25, 0.0, 0.1648], ["Si", 0.0, 0.75, 0.1648], ["Si", 0.25, 0.5, 0.1648], ["Si", 0.5, 0.25, 0.1648], ["Si", 0.75, 0.0, 0.1648], ["Si", 0.5, 0.75, 0.1648], ["Si", 0.75, 0.5, 0.1648], ["Si", 0.125, 0.125, 0.1236], ["Si", 0.375, 0.375, 0.1236], ["Si", 0.125, 0.625, 0.1236], ["Si", 0.375, 0.875, 0.1236], ["Si", 0.625, 0.125, 0.1236], ["Si", 0.875, 0.375, 0.1236], ["Si", 0.625, 0.625, 0.1236], ["Si", 0.875, 0.875, 0.1236], ["Si", 0.0063, 0.995, 0.0803], ["Si", 0.2486, 0.2462, 0.0829], ["Si", 0.9964, 0.5058, 0.0821], ["Si", 0.2512, 0.7474, 0.0813], ["Si", 0.5002, 0.0003, 0.0827], ["Si", 0.7531, 0.2491, 0.0849], ["Si", 0.5031, 0.4969, 0.0809], ["Si", 0.754, 0.7455, 0.0822], ["Si", 0.1267, 0.3792, 0.0444], ["Si", 0.3656, 0.1156, 0.0409], ["Si", 0.1268, 0.8622, 0.0365], ["Si", 0.3762, 0.6244, 0.0389], ["Si", 0.625, 0.3584, 0.042], ["Si", 0.8813, 0.1328, 0.0437], ["Si", 0.6381, 0.8812, 0.0435], ["Si", 0.8635, 0.6157, 0.0374], ["Si", 0.9809, 0.2826, 0.0039], ["Si", 0.2782, 0.9652, 0.9965], ["Si", 0.9918, 0.7379, 0.9969], ["Si", 0.2815, 0.4587, 0.0022], ["Si", 0.4972, 0.2305, 0.0008], ["Si", 0.7303, 0.0409, 0.0045], ["Si", 0.4975, 0.7727, 0.0055], ["Si", 0.7547, 0.4618, 0.9971], ["O", 0.589, 0.0671, 0.7902], ["O", 0.816, 0.7751, 0.5381], ["O", 0.3796, 0.6655, 0.6088], ["O", 0.2289, 0.7051, 0.4549], ["Nb", 0.8819, 0.8818, 0.4901], ["O", 0.5678, 0.3382, 0.879], ["O", 0.1879, 0.4463, 0.5907], ["O", 0.1352, 0.1542, 0.894], ["Nb", 0.1773, 0.9891, 0.8903], ["O", 0.5094, 0.0496, 0.4525], ["O", 0.0693, 0.2458, 0.9651], ["O", 0.528, 0.1492, 0.6291], ["O", 0.8579, 0.0651, 0.8834], ["O", 0.4212, 0.5117, 0.5324], ["Nb", 0.8767, 0.1609, 0.8383], ["O", 0.2406, 0.8252, 0.6448], ["O", 0.6591, 0.6429, 0.8637], ["Nb", 0.2797, 0.8127, 0.5856], ["Nb", 0.119, 0.6382, 0.495], ["Nb", 0.629, 0.7422, 0.9133], ["Y", 0.3989, 0.163, 0.5763], ["O", 0.8659, 0.6994, 0.7667], ["Nb", 0.3488, 0.6946, 0.8717], ["O", 0.9468, 0.9788, 0.4475], ["Y", 0.0593, 0.3002, 0.7654], ["O", 0.7343, 0.0928, 0.686], ["O", 0.3497, 0.994, 0.8759], ["O", 0.5549, 0.0813, 0.8657], ["O", 0.7412, 0.2617, 0.8235], ["O", 0.9124, 0.2369, 0.7247], ["O", 0.2011, 0.4799, 0.5004], ["O", 0.9398, 0.7325, 0.6135], ["O", 0.8105, 0.5543, 0.6845], ["Nb", 0.6228, 0.2291, 0.6641], ["O", 0.0427, 0.4262, 0.9009], ["Y", 0.0555, 0.6382, 0.8979], ["O", 0.0053, 0.2604, 0.8279], ["O", 0.9577, 0.0092, 0.5287], ["O", 0.9183, 0.5884, 0.8462], ["Nb", 0.8578, 0.9205, 0.9273], ["O", 0.412, 0.3812, 0.999], ["O", 0.5662, 0.1561, 0.5359], ["Nb", 0.8745, 0.6537, 0.5702], ["O", 0.8736, 0.3728, 0.9857], ["O", 0.2565, 0.0113, 0.9496], ["Nb", 0.933, 0.6108, 0.7213], ["O", 0.26, 0.8847, 0.7336], ["O", 0.0443, 0.873, 0.7693], ["O", 0.1841, 0.1683, 0.5876], ["O", 0.7567, 0.9185, 0.7381], ["O", 0.0532, 0.2448, 0.6555], ["O", 0.8097, 0.051, 0.9617], ["O", 0.7946, 0.2702, 0.6427], ["O", 0.353, 0.2707, 0.5235], ["Y", 0.0417, 0.8671, 0.6488], ["O", 0.7947, 0.7803, 0.4522], ["Nb", 0.354, 0.5076, 0.5827], ["O", 0.5562, 0.1963, 0.7166], ["O", 0.6611, 0.9133, 0.925], ["O", 0.1251, 0.127, 0.424], ["Nb", 0.0346, 0.0661, 0.5739], ["Nb", 0.7857, 0.662, 0.8261], ["O", 0.5771, 0.7165, 0.9673], ["O", 0.4483, 0.6671, 0.7371], ["O", 0.2844, 0.2998, 0.4451], ["O", 0.9821, 0.002, 0.6969], ["Nb", 0.5741, 0.2345, 0.8375], ["O", 0.4215, 0.371, 0.6031], ["O", 0.6256, 0.6267, 0.4259], ["O", 0.7415, 0.5475, 0.593], ["Nb", 0.3465, 0.3977, 0.4887], ["O", 0.5983, 0.1028, 0.9913], ["Nb", 0.7804, 0.4538, 0.6386], ["O", 0.9423, 0.0385, 0.6203], ["Nb", 0.3221, 0.4178, 0.8324], ["Nb", 0.9156, 0.1451, 0.6788], ["O", 0.9943, 0.5838, 0.5388], ["Nb", 0.0718, 0.3243, 0.6048], ["Y", 0.4944, 0.427, 0.9348], ["O", 0.2259, 0.7062, 0.5438], ["O", 0.4772, 0.4567, 0.4536], ["O", 0.6642, 0.5913, 0.7865], ["O", 0.6731, 0.487, 0.9566], ["O", 0.8843, 0.0568, 0.7939], ["O", 0.3731, 0.7789, 0.8198], ["O", 0.3708, 0.8762, 0.4252], ["O", 0.0214, 0.4827, 0.7387], ["O", 0.4701, 0.2252, 0.9497], ["O", 0.0242, 0.902, 0.9072], ["Nb", 0.4793, 0.948, 0.8295], ["O", 0.1256, 0.9144, 0.5849], ["O", 0.3767, 0.9413, 0.5734], ["Y", 0.4801, 0.0298, 0.9304], ["O", 0.1449, 0.9708, 0.8344], ["O", 0.4414, 0.3005, 0.8088], ["O", 0.5022, 0.8268, 0.8808], ["O", 0.3605, 0.01, 0.7968], ["O", 0.4554, 0.6132, 0.9082], ["O", 0.0527, 0.6584, 0.9608], ["O", 0.157, 0.1267, 0.757], ["Nb", 0.8791, 0.8885, 0.7763], ["O", 0.2106, 0.402, 0.7939], ["O", 0.8761, 0.3819, 0.427], ["O", 0.227, 0.7818, 0.8969], ["O", 0.7289, 0.9826, 0.4987], ["O", 0.4342, 0.5544, 0.8238], ["O", 0.0258, 0.7882, 0.4952], ["O", 0.8268, 0.8336, 0.8284], ["O", 0.2988, 0.3385, 0.8822], ["O", 0.5836, 0.83, 0.7995], ["O", 0.9728, 0.2439, 0.5686], ["Nb", 0.6197, 0.0365, 0.7333], ["O", 0.2426, 0.4434, 0.9534], ["Y", 0.3743, 0.7984, 0.6922], ["Nb", 0.6294, 0.1107, 0.4881], ["Nb", 0.1936, 0.9763, 0.7755], ["O", 0.0223, 0.5616, 0.4525], ["O", 0.9035, 0.847, 0.9777], ["O", 0.512, 0.9359, 0.7094], ["O", 0.2301, 0.568, 0.8616], ["Nb", 0.1499, 0.3204, 0.9201], ["O", 0.4054, 0.8792, 0.9843], ["Nb", 0.5111, 0.6722, 0.7876], ["O", 0.7158, 0.2271, 0.4556], ["O", 0.8104, 0.7509, 0.9106], ["O", 0.0302, 0.7158, 0.6954], ["O", 0.9488, 0.4467, 0.621], ["O", 0.6185, 0.404, 0.6583]]}, "definitions": "The barrier for holes is the channel's valence edge less the insulator's, and that for electrons is the insulator's conduction edge less the channel's. By our own rule, the glass's valence edge passes over one filled level for every 20 anions, which in oxides usually puts it 0.2 to 0.7 eV under the highest, and with nitrogen can put it further. Its conduction edge passes over up to as many empty levels that are spread over fewer than ten atoms.", "notes_on_the_results": {"why_null": "Most of this design's stacks have no gap, so charge can cross their interfaces and pin the line-up. The mean barriers are left null, as are those of each stack with no gap."}, "run_times": ["r²SCAN and HSE06 on the channel's crystal in our DFT code (8 atoms): 26 s on 16 vCPUs (Intel Xeon).", "melt, quench and vibrations of the glass with PET-MAD, 6 runs (99 atoms): 2,454 to 2,585 s each on 4 vCPUs (AMD EPYC).", "r²SCAN relaxation of the glass in our DFT code, 6 runs (99 atoms): 217 to 1,347 s each on 16 vCPUs (AMD EPYC, Intel Xeon).", "levels of the glass in our DFT code, once with HSE06 and twice with dielectric-dependent PBE0, 6 runs (99 atoms): 314 to 1,065 s each on 16 vCPUs (AMD EPYC, Intel Xeon).", "melt and quench of the insulator on the channel with PET-MAD, 10 runs (216 atoms): 656 to 1,357 s each on 16 vCPUs (AMD EPYC, Intel Xeon).", "r²SCAN relaxation of the stack in our DFT code, 10 runs (216 atoms): 137 to 649 s each on 16 vCPUs (AMD EPYC, Intel Xeon)."]}